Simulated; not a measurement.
{"formula": "NbRhZn2", "space_group": "Pmmn", "property": "plasma frequency and Fermi velocity", "method": {"name": "r²SCAN", "program": "The DFT code and BoltzTraP2 26.3.1", "known_error": "In our tests on 28 metals, its plasma frequencies missed the measured ones by 13% in the median and were mostly too high, most of all in the magnets Fe and FeSn, at 1.7 and 2.6 times the measured."}, "notes": ["BoltzTraP2 interpolated the bands from 300 irreducible k-points. The sums over the Fermi surface are at 300 K, without spin–orbit coupling. The plasma frequency is Drude's, unscreened. All electrons are taken to have one mean free path λ, which isn't calculated. Correlations that make electrons heavier are left out."], "structure": {"origin_choice": 2, "cell": {"a": 4.329, "b": 5.563, "c": 4.94}, "sites": [["Nb", "2a", 0.25, 0.25, 0.0988], ["Rh", "2b", 0.25, 0.75, 0.1829], ["Zn", "4e", 0.25, 0.5076, 0.6369]], "relaxed_in": "r²SCAN", "starting_structure": "a calculated one from the Alexandria database"}, "values": {"plasma_frequency_eV": 3.05, "rms_fermi_velocity_1e5_m_per_s": 4.5, "resistivity_times_mean_free_path_1e-16_ohm_m2": 24.9, "lowest_plasma_frequency_eV": 2.58, "highest_plasma_frequency_eV": 3.73, "resistivity_times_mean_free_path_along_best_axis_1e-16_ohm_m2": 16.8, "resistivity_times_mean_free_path_along_worst_axis_1e-16_ohm_m2": 34.9}, "ground_state": {"method": "r²SCAN", "program": "dft", "energy_above_hull_meV_per_atom": 102, "magnetic_order": "none"}, "notes_on_the_results": {"notes": ["The plasma frequency is 3.73 eV along c, 2.70 along a and 2.58 along b, with a root mean square of 3.05. On their own k-mesh, these sums have 0.26 states per eV and atom at the Fermi level.", "The resistivity times λ is 16.8 × 10⁻¹⁶ Ω m² along c, 31.0 along a and 34.9 along b, with a harmonic mean of 24.9."]}, "run_times": {"this_property": ["r²SCAN single point with band energies (8 atoms, 360 k-points, bands at 112 k-points): 29 s on 4 vCPUs (Intel Xeon).", "r²SCAN single point with band energies, 2 runs (8 atoms, 360 k-points): 6 s (bands at 300 k-points) and 14 s (bands at 320 k-points) on 16 vCPUs.", "BoltzTraP2, band interpolation and Boltzmann transport, 2 runs (8 atoms, 4 bands): 4 s (112 irreducible k-points) and 4 s (300 irreducible k-points) on 4 vCPUs (AMD EPYC).", "Together these used 7.8 vCPU-minutes."]}}